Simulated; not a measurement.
{"formula": "Sb2Se3", "space_group": "Pnma", "property": "a dopant's or impurity's charge states, levels and formation energy", "of": {"defect": "Ge on Sb's site", "site": ["Sb", "4c", 0.0304, 0.25, 0.171]}, "series": ["Guests on Sb's site in Sb2Se3 (Pnma)", "Ge on Sb's site in different crystals"], "results": {"r²SCAN+rVV10": {"method": {"name": "r²SCAN+rVV10 supercell at one k-point, searched from several starting structures in PBEsol, corrected for its size, and set against HSE06's band edges, with the energies of the states that are stable or nearly so from a larger supercell of 120 atoms at four k-points", "program": "VASP 6.6.1 for the supercells and the alignment of the band edges, and our DFT code for the host's permittivities, gap in HSE06 and competing phases, with our own scripts for the search, the relaxations and the size correction", "known_error": "As it's run here, 23 levels of single acceptors were 0.20 eV from measured ones on average, or 48% of their mean depth, and mostly too deep. It gave no value for 1 more, which may be the harder ones. The tests of the method as it's run here weren't blind: the calculation, and our rules for which values count, were refined after results on those cases had been seen, though nothing was fitted to them. With earlier builds and no larger supercell, a blind test missed our pass mark on 15 acceptors, whose depths were 0.20 eV from measured ones on average (75% of the mean depth), and mostly too large. Formation energies were checked only for 8 interstitial 3d metals in Si, and were 0.43 eV (16%) from measured ones on average, and mostly too low.", "formation_energies": "They are VASP's, all raised by 0.01 eV, which is our DFT code's difference from it on single points at a charge of −1, each with its own elements. That is because VASP's PAW files here are lighter."}, "values": {"host_band_gap_in_HSE06_eV": 1.41, "stable_charges": [3, -1], "transition_levels": [{"charges": "+3/-1", "above_valence_band_eV": 0.43, "below_conduction_band_eV": 0.99}], "formation_energy_with_fermi_level_at_valence_band_top_eV": {"+3": -0.68, "+2": 0.3, "+1": 0.27, "-1": 1.02}, "formation_energy_with_fermi_level_in_mid_gap_eV": 0.31, "growth_for_these_energies": {"favours_the_defect": "most", "chemical_potentials_from_elements_at_0_K_eV": {"Ge": -0.07, "Sb": -0.1}, "in_equilibrium_with": ["solid GeSe from Alexandria", "solid GeSe₂ from the Materials Project"]}}, "bader_charges": {"method": "Bader's partition of r²SCAN+rVV10's density in our DFT code, on VASP's structures and spins, in units of e. They are usually much smaller than formal charges.", "by_the_cell's_charge": {"+3": {"guest": 1.01, "atom_that_it_replaces": 1.01, "nearest_neighbours": [{"element": "Se", "count": 4, "mean_charge": -0.49, "in_the_perfect_crystal": -0.68}]}, "−1": {"guest": 0.72, "atom_that_it_replaces": 1.01, "nearest_neighbours": [{"element": "Se", "count": 3, "mean_charge": -0.7, "in_the_perfect_crystal": -0.67}]}}}, "second_code": {"method": "Our DFT code repeated the stable states in r²SCAN+rVV10 as single points on VASP's structures and spins, with its own PAW files and its own energies of the elements. It then searched each for a lower electronic state, with the spin free and the atoms held. The structures, the band edges, any change in a larger supercell and any hydrogen-like estimate are taken from the first calculation, so those aren't checked.", "levels_above_valence_band": {"(+3/−1)": {"VASP_eV": 0.43, "dft_eV": 0.44, "difference_as_percent_of_the_gap": 0.7}}, "formation_energy_from_the_elements_in_mid_gap": {"VASP_eV": 0.34, "dft_eV": 0.35, "difference_as_percent": 3.3}, "search_by_charge": {"+3": "It found no state more than 0.05 eV lower.", "−1": "It found no state more than 0.05 eV lower."}}}, "HSE06": {"method": {"name": "HSE06 supercell at one k-point, with the atoms relaxed from where r²SCAN+rVV10 left them after a search in PBEsol, and corrected for its size, with r²SCAN+rVV10's changes of energy in a larger supercell of 120 atoms at four k-points", "program": "Our DFT code, after the semilocal runs in VASP 6.6.1, with our own scripts for the search, the relaxations and the size correction", "known_error": "As it's run here, 22 levels of single acceptors were 0.12 eV from measured ones on average, or 29% of their mean depth. It gave no value for 2 more, which may be the harder ones. The tests of the method as it's run here weren't blind: the calculation, and our rules for which values count, were refined after results on those cases had been seen, though nothing was fitted to them."}, "values": {"host_band_gap_eV": 1.44, "stable_charges": [3, -1], "transition_levels": [{"charges": "+3/-1", "above_valence_band_eV": 0.5, "below_conduction_band_eV": 0.94}]}}, "DD-RSH-CAM": {"method": {"name": "DD-RSH-CAM supercell at one k-point, with the atoms relaxed from where r²SCAN+rVV10 left them after a search in PBEsol, and corrected for its size, with r²SCAN+rVV10's changes of energy in a larger supercell of 120 atoms at four k-points", "program": "Our DFT code, after the semilocal runs in VASP 6.6.1, with our own scripts for the search, the relaxations and the size correction", "known_error": "As it's run here, 20 levels of single acceptors were 0.53 eV from measured ones on average, or 122% of their mean depth, and mostly too deep. We count that as a miss. It gave no value for 4 more, which may be the harder ones. The tests of the method as it's run here weren't blind: the calculation, and our rules for which values count, were refined after results on those cases had been seen, though nothing was fitted to them."}, "values": {"host_band_gap_eV": 1.37, "stable_charges": [3, -1], "further_charges_may_be_stable": true, "transition_levels": [{"charges": "+3/-1", "above_valence_band_eV": 0.46, "below_conduction_band_eV": 0.91}]}}}, "agreement": "The functionals r²SCAN+rVV10, HSE06 and DD-RSH-CAM agree that this defect can turn positive (a donor level) or negative (an acceptor level), and that it is stable at a charge of +3 and −1. A level counts here however deep it is, and needn't dope the crystal. Further charges may be stable in DD-RSH-CAM. The one level that can be compared is (+3/−1): r²SCAN+rVV10, HSE06 and DD-RSH-CAM put it 30%, 35% and 34% of the way up their gaps, and differ by 5% of the gap. These results aren't independent: the hybrids start from r²SCAN+rVV10's structures and spins, or from each other's, and try no other charge, and r²SCAN+rVV10 takes HSE06's band edges.", "formation_energy_from_the_elements_in_mid_gap": {"about": "The guest comes from its element at 0 K, and any atom that it replaces returns to its own, so no compound limits their chemical potentials. The Fermi level is in the middle of HSE06's gap, and each method has its own lowest charge there. The elements have r²SCAN's structures and magnetic orders in each method, but for weak moments and moves worth under 0.05 eV, and any change that r²SCAN found in a larger supercell is added in each. Unless it's noted otherwise, the r²SCAN and rev-vdW-DF2 values are VASP's, shifted by our DFT code's difference from it on single points in r²SCAN. The HSE06 value comes from the same code and supercells as its levels, with no dispersion forces. The rev-vdW-DF2 value comes from single points in VASP on r²SCAN's structures and spins, at each charge within 0.5 eV of the lowest in r²SCAN. HSE06's and rev-vdW-DF2's formation energies haven't been checked against measurements.", "r²SCAN+rVV10": {"program": "VASP, shifted towards our DFT code", "charge": -1, "energy_eV": 0.35}, "HSE06": {"program": "our DFT code", "charge": -1, "energy_eV": 0.3, "by_charge_with_fermi_level_at_valence_band_top_eV": {"+3": -0.97, "−1": 1.02}}, "rev-vdW-DF2": {"program": "VASP, shifted towards our DFT code", "charge": -1, "energy_eV": 0.17}, "agreement": {"on_the_sign": "they agree", "spread_eV": 0.18, "spread_as_percent_of_the_mean_size": 66}}, "explaining_quantities": {"about": "These are for the first supercell, and the charges that came out stable, except those whose energy is only an estimate. Each functional relaxes from the last one's structure, and stops once it's predicted to gain under 8 meV more (16 in r²SCAN, after its first step), so distances may be a few hundredths of an Å off its own minimum, or still the last one's. One k-point can split bonds that should be equal, by as much as 6% for a soft centre in a narrow gap, and so a splitting of that size doesn't show a real distortion. A guest's move off its site may be false too. Orbitals are Kohn–Sham ones at the supercell's one k-point, which misses the band edges, and count from that functional's own valence-band top with no correction for the cell's charge, so they aren't transition levels. The nearest atoms needn't all be bonded.", "host_band_edges_on_r²SCAN+rVV10's_structure_with_the_mean_potentials_aligned": {"r²SCAN+rVV10": {"valence_band_top_eV": 0.0, "conduction_band_bottom_eV": 1.09}, "HSE06": {"valence_band_top_eV": -0.21, "conduction_band_bottom_eV": 1.21}}, "host_static_permittivity_in_r²SCAN_principal_values": [12.8, 101.4, 108.6], "r²SCAN+rVV10": {"moments_and_shares": "within VASP's atomic spheres", "nearest_atoms_of_the_replaced_atom_Å": {"Se": [2.67, 2.68, 2.69, 3.2, 3.22, 3.25]}, "by_charge": {"+3": {"nearest_atoms_Å": {"Se": [2.33, 2.38, 2.38, 2.42], "Sb": [3.48, 3.55]}, "guest_off_its_site_Å": 0.94, "largest_move_of_a_host_atom_Å": 1.69, "the_cell's_moment_μB": 0, "highest_filled_orbital": {"eV": -0.05, "percent_on_the_guest": 0}, "lowest_empty_orbital": {"eV": 1.08, "percent_on_the_guest": 6}}, "-1": {"no_atom_moved_in_this_functional": true, "nearest_atoms_Å": {"Se": [2.59, 2.62, 2.63, 3.22, 3.26, 3.28]}, "guest_off_its_site_Å": 0.07, "largest_move_of_a_host_atom_Å": 0.07, "the_cell's_moment_μB": 0, "highest_filled_orbital": {"eV": 0.0, "percent_on_the_guest": 7}, "lowest_empty_orbital": {"eV": 1.39, "percent_on_the_guest": 1}}}}, "HSE06": {"moments_and_shares": "Hirshfeld's and Voronoi's, in our DFT code", "nearest_atoms_of_the_replaced_atom_Å": {"Se": [2.64, 2.66, 2.67, 3.21, 3.25, 3.26]}, "by_charge": {"+3": {"nearest_atoms_Å": {"Se": [2.33, 2.37, 2.38, 2.39], "Sb": [3.46, 3.54]}, "guest_off_its_site_Å": 0.9, "largest_move_of_a_host_atom_Å": 1.72, "the_cell's_moment_μB": 0, "highest_filled_orbital": {"eV": -0.03, "percent_on_the_guest": 0}, "lowest_empty_orbital": {"eV": 1.52, "percent_on_the_guest": 5}}, "-1": {"nearest_atoms_Å": {"Se": [2.57, 2.62, 2.63, 3.24, 3.28, 3.3]}, "guest_off_its_site_Å": 0.06, "largest_move_of_a_host_atom_Å": 0.08, "the_cell's_moment_μB": 0, "highest_filled_orbital": {"eV": 0.0, "percent_on_the_guest": 7}, "lowest_empty_orbital": {"eV": 1.79, "percent_on_the_guest": 1}}}}, "DD-RSH-CAM": {"moments_and_shares": "Hirshfeld's and Voronoi's, in our DFT code", "nearest_atoms_of_the_replaced_atom_Å": {"Se": [2.66, 2.67, 2.68, 3.21, 3.25, 3.25]}, "by_charge": {"+3": {"nearest_atoms_Å": {"Se": [2.34, 2.37, 2.38, 2.4], "Sb": [3.46, 3.54]}, "guest_off_its_site_Å": 0.93, "largest_move_of_a_host_atom_Å": 1.72, "the_cell's_moment_μB": 0, "highest_filled_orbital": {"eV": -0.04, "percent_on_the_guest": 0}, "lowest_empty_orbital": {"eV": 1.46, "percent_on_the_guest": 5}}, "-1": {"nearest_atoms_Å": {"Se": [2.58, 2.62, 2.63, 3.23, 3.28, 3.28]}, "guest_off_its_site_Å": 0.07, "largest_move_of_a_host_atom_Å": 0.08, "the_cell's_moment_μB": 0, "highest_filled_orbital": {"eV": 0.0, "percent_on_the_guest": 7}, "lowest_empty_orbital": {"eV": 1.71, "percent_on_the_guest": 1}}}}}, "structure": {"host": {"relaxed_in": "r²SCAN+rVV10", "relaxed_by": "our DFT code", "cell": {"a": 12.011, "b": 3.989, "c": 11.609}, "sites": [["Sb", "4c", 0.0304, 0.25, 0.171], ["Sb", "4c", 0.3552, 0.25, 0.9615], ["Se", "4c", 0.0531, 0.25, 0.6286], ["Se", "4c", 0.2104, 0.25, 0.3061], ["Se", "4c", 0.3721, 0.25, 0.5542]], "starting_structure": "a measured one from the Crystallography Open Database"}, "defect_in_r²SCAN+rVV10": {"supercell_vectors_Å": [[0.0, 0.0, -11.609], [0.0, -11.966, 0.0], [-12.011, 0.0, 0.0]], "the_16_nearest_atoms_from_the_guest_by_charge_Å": {"+3": [["Se", 1.82, 0.75, 1.26], ["Se", -0.76, 1.78, -1.38], ["Se", 0.7, -1.58, -1.63], ["Se", -1.39, -1.11, 1.64], ["Sb", 0.91, -1.46, 3.02], ["Sb", -0.72, -3.46, -0.41], ["Se", -2.22, 0.69, -2.91], ["Se", -1.63, 2.63, 2.17], ["Se", 1.58, -3.43, 1.2], ["Sb", 0.8, 2.67, 3.18], ["Sb", 3.35, 0.74, -2.7], ["Se", -4.31, 0.75, -0.04], ["Sb", -1.0, -1.39, -4.32], ["Se", 4.48, -1.24, -0.78], ["Sb", -0.91, 4.76, 0.06], ["Sb", -2.69, 0.66, 4.0]], "-1": [["Se", 2.08, 0.02, 1.53], ["Se", 1.11, 1.95, -1.35], ["Se", 1.12, -1.97, -1.35], ["Se", -1.07, -1.94, 2.34], ["Se", -1.97, 0.07, -2.6], ["Se", -1.07, 2.03, 2.35], ["Se", -3.89, 0.04, 0.27], ["Sb", -0.04, -3.94, -0.04], ["Sb", -0.04, 3.95, -0.03], ["Sb", 1.33, -1.96, 3.33], ["Sb", 1.33, 1.97, 3.34], ["Sb", -0.76, -1.91, -3.93], ["Sb", -0.77, 2.04, -3.92], ["Sb", 3.82, 0.01, -2.4], ["Se", 2.1, -3.97, 1.57], ["Sb", -2.14, 0.06, 4.28]]}}}, "notes": {"on all the methods": ["Charges from +3 to −1 were calculated, in a supercell of 60 atoms whose images lie 11.6 Å apart. There, at one mean-value k-point, away from Γ, VASP relaxed 102 defect structures with PBEsol, and then, with r²SCAN+rVV10, the best at each charge that the defect held. A relaxation stops, often at its first step in the second functional, once it is predicted to gain under 4 meV more in the first or 8 meV in the second (16 after its first step), and that gain is counted. One that runs out of steps may have up to 50 meV left. The size correction (after Kumagai and Oba) uses a static permittivity of 13 to 109 by axis. Of the structures in PBEsol, 32 began from random distortions on the reported site, at charges of +3, +1, 0 and −1, and nine of these came to no usable end. Where PBEsol left other forms near the best there, the lowest few were relaxed in r²SCAN+rVV10 too. Last, seven in PBEsol began from the best structure of a nearby charge. That stage, with its finds carried to nearby charges, lowered the first supercell's own state by 0.13 eV at +1. Each of two sites of Sb had its own search through the charges. The numbers here are for the site Sb1, on which the defect costs least in r²SCAN+rVV10, to within 0.05 eV, at a charge of +3.", "The levels on the other site are only for information, and are from r²SCAN+rVV10's energies in the first supercell, counted from HSE06's valence-band top. On Sb2 it costs 0.03 eV more in mid-gap, and has (+1/−1) at 0.42 eV.", "This Ge has no valence electron left to give once the defect's charge is +1, so at +3 the further holes are on the host's atoms.", "Only the nearest neighbours are listed, so longer bonds may be left out.", "An element's sites are numbered in the order in which the structure lists them.", "Every value leaves out spin–orbit coupling, which in r²SCAN+rVV10 narrows the host's gap by 0.09 eV (8%).", "The host was relaxed with its symmetry kept. On a coarser k-mesh that both codes took, VASP's gap with the supercell's PAW files differs from our DFT code's in HSE06 by −0.030 eV (−2.1%), and in DD-RSH-CAM by −0.054 eV (−4.0%). The conduction-band bottom is set by our DFT code's gap, so depths below it from VASP's cells would change by as much against VASP's own.", "DD-RSH-CAM's share of exact exchange comes from the electronic permittivity in r²SCAN, and wasn't made self-consistent. Fitted to the screening in the random-phase approximation on r²SCAN's bands, its inverse range is 1.19 Å⁻¹.", "The search can still miss a lower structure. In 91 settled defects of a random sample, twelve further random starting structures at each charge that they held lowered the least energy at some Fermi level by over 0.1 eV in 11, in r²SCAN's first supercell. The median of those falls was 0.4 eV (17% of the gap), and the largest 1.9 eV. Counting unstable charges too, 27 of 424 states fell by over 0.1 eV. This record's values include no such further random structures.", "At a charge of +1, the stage with random starts replaced the search's earlier state, for a gain of under 0.5 eV. That earlier state didn't go on to any larger supercell or hybrid, where it could be the lower. ", "To scale any error here, 0.1 eV is 7.1% of this crystal's gap in HSE06. The tests and other runs of ours that the methods' notes cite mostly used earlier builds of the programs."], "on r²SCAN+rVV10": ["Aligned by the mean electrostatic potential, HSE06's valence-band top lies 0.21 eV below r²SCAN+rVV10's, and its conduction-band bottom 0.12 eV above r²SCAN+rVV10's, whose gap is 1.09 eV with the supercell's settings. Unless it is said below, a deep level stays put while those edges move, so its depth changes by that edge's shift.", "With r²SCAN+rVV10, VASP also relaxed the states that are stable or nearly so in a larger supercell, of 120 atoms whose images lie 16.7 Å apart, and corrected them likewise. That changed their energies by −0.06 eV at +3, −0.04 eV at +2, −0.02 eV at +1, 0.00 eV at 0 and 0.00 eV at −1. In that cell they and the perfect crystal were last relaxed with four k-points in place of one, which by itself changed their energies by up to 0.02 eV, except that a state with a trapped or a widely spread carrier kept one, and takes that change from a state without it. The results include those changes, while the structures are the first cell's. Any other charge takes the change of the nearest one that was repeated. Counting from the valence-band top, the first cell alone gave (+3/−1) at 0.41 eV.", "The level (+3/−1) takes more than one electron at once (negative U), and there the charge +2 lies 0.56 eV higher, +1 lies 0.10 eV higher and 0 lies 0.42 eV higher by a hydrogen-like estimate.", "At a charge of −1, it has 6 Se at 2.59 to 3.28 Å, where Sb had 6 Se at 2.67 to 3.23 Å. At a charge of +3, it has 4 Se at 2.33 to 2.42 Å, where Sb had 6 Se at 2.67 to 3.23 Å (of which 2 Se are now 3.73 to 3.78 Å away), and lies 0.9 Å off the site, and one Se atom has moved 1.7 Å towards the defect's site, and two Se have formed a bond of 2.38 Å.", "At a charge of +1 it or the atoms near it can rearrange, but the best such structure that was found misses being stable by 0.10 eV where it comes nearest: it has 4 Se at 2.35 to 2.50 Å, where Sb had 6 Se at 2.67 to 3.23 Å (of which 2 Se are now 3.67 to 4.02 Å away), and lies 0.9 Å off the site, and 2 Se atoms have moved 0.6 to 0.7 Å towards the defect's site.", "With the Fermi level less than 0.23 eV above the valence-band top, or less than 0.39 eV below the conduction-band bottom, its energy is below zero, so it would form until it had pushed the Fermi level back.", "The chemical potentials rest on energies at 0 K in r²SCAN+rVV10, by our DFT code, of the elements, the host and any competing phases, each relaxed within its symmetry and searched for lower magnetic states in small cells. Those phases were picked from lists of known and predicted crystals by earlier calculations and learned potentials' estimates, so one may have been missed. Unmeasured cells that seem to be only the host with a little of the guest weren't counted."], "on HSE06": ["Our DFT code then relaxed the perfect cell and five of the defect's structures in HSE06, on the same lattice but without dispersion forces. The perfect cell's atoms moved by up to 0.03 Å, which gained 0.14 eV, and the defect's structures were given the same moves beforehand. The valence-band top and the gap of 1.44 eV are HSE06's by our DFT code for the crystal's own cell, whose atoms were relaxed likewise, but on a k-mesh and with its symmetry kept. That widened the gap by 0.03 eV.", "At each structure's end our DFT code searched for a lower electronic state, with the net spin free. The atoms were held in that search, so it can miss a state that is lower only once they have moved. For the states that count it found none more than 0.03 eV lower.", "With r²SCAN+rVV10, VASP also relaxed the states that are stable or nearly so in a larger supercell, of 120 atoms whose images lie 16.7 Å apart, and corrected them likewise. That changed their energies by −0.06 eV at +3, −0.04 eV at +2, −0.02 eV at +1, 0.00 eV at 0 and 0.00 eV at −1. In that cell they and the perfect crystal were last relaxed with four k-points in place of one, which by itself changed their energies by up to 0.02 eV, except that a state with a trapped or a widely spread carrier kept one, and takes that change from a state without it. HSE06 wasn't run in that cell, and its energies at those charges are given the same changes. Any other charge takes the change of the nearest one that was repeated.", "As the Fermi level rises through the gap, the defect's charge goes from +3 to −1. (+3/−1) lies 0.50 eV above the valence-band top and 0.94 eV below the conduction-band bottom. It takes more than one electron at once (negative U), and there the charge +2 lies 0.42 eV higher, +1 lies 0.11 eV higher and 0 lies 0.32 eV higher.", "Counting from the valence-band top, the study from r²SCAN+rVV10's energies, in HSE06's gap of 1.41 eV on r²SCAN's structure, has (+3/−1) at 0.43 eV.", "At a charge of −1, it has 3 Se at 2.57 to 2.63 Å, where Sb had 3 Se at 2.64 to 2.67 Å. At a charge of +3, it has 4 Se at 2.33 to 2.39 Å, where Sb had 3 Se at 2.64 to 2.67 Å, and lies 0.9 Å off the site, and one Se atom has moved 1.7 Å towards the defect's site, and two Se have formed a bond of 2.36 Å.", "At a charge of +1 it can rearrange, but the best such structure that was found misses being stable by 0.11 eV where it comes nearest: it has 4 Se at 2.34 to 2.46 Å, where Sb had 3 Se at 2.64 to 2.67 Å, and lies 0.9 Å off the site, and 2 Se atoms have moved 0.6 to 0.8 Å towards the defect's site.", "The defect's own relaxation in HSE06 gained 0.09 eV at +3, 0.05 eV at +2, 0.04 eV at +1, 0.08 eV at 0 and 0.01 eV at −1.", "The following capture's numbers are only for information, and aren't settled, since one of its two states isn't counted as stable. At a charge of 0 the defect can capture an electron from the conduction-band bottom, which frees 1.26 eV. The atoms then move, by 4.1 amu^½ Å in mass-weighted distance, and give 0.42 eV to phonons, so the emission peaks at 0.84 eV. Of that relaxation, 0.10 eV is the correction for the cell's size, mostly for the ions' polarisation beyond it. The motion and its forces are only those within the cell. By the forces that set off that motion, the phonons' mean energy is 21 meV, and so the Huang–Rhys factor is 20. That makes the band 0.22 eV wide at half its height in the cold, and 0.36 eV at 300 K. The two states' parabolas cross 0.42 eV up, which is the classical barrier to capture without light. Any error in HSE06's gap passes into these energies. This capture is at the level (0/−1), 0.18 eV above the valence-band top and 1.26 eV below the conduction-band bottom. That isn't among the levels above, since the state at a charge of 0 misses being stable by 0.32 eV where it comes nearest. In that state, with one unpaired electron and 55% of the atoms' spin on one Ge and two Se, it has 3 Se at 2.44 to 2.48 Å, where Sb had 3 Se at 2.64 to 2.67 Å, and lies 0.4 Å off the site."], "on DD-RSH-CAM": ["Our DFT code then relaxed the perfect cell and five of the defect's structures in DD-RSH-CAM, on the same lattice but without dispersion forces. The perfect cell's atoms moved by up to 0.03 Å, which gained 0.07 eV, and the defect's structures were given the same moves beforehand. The valence-band top and the gap of 1.37 eV are DD-RSH-CAM's by our DFT code for the crystal's own cell, whose atoms were relaxed likewise, but on a k-mesh and with its symmetry kept. That widened the gap by 0.02 eV. DD-RSH-CAM's share of exact exchange falls from 100% at short range to 7% at long range, which is the inverse of the crystal's electronic permittivity, and is half way between at 0.4 Å.", "At each structure's end our DFT code searched for a lower electronic state, with the net spin free. The atoms were held in that search, so it can miss a state that is lower only once they have moved. For the states that count it found none more than 0.03 eV lower.", "With r²SCAN+rVV10, VASP also relaxed the states that are stable or nearly so in a larger supercell, of 120 atoms whose images lie 16.7 Å apart, and corrected them likewise. That changed their energies by −0.06 eV at +3, −0.04 eV at +2, −0.02 eV at +1, 0.00 eV at 0 and 0.00 eV at −1. In that cell they and the perfect crystal were last relaxed with four k-points in place of one, which by itself changed their energies by up to 0.02 eV, except that a state with a trapped or a widely spread carrier kept one, and takes that change from a state without it. DD-RSH-CAM wasn't run in that cell, and its energies at those charges are given the same changes. Any other charge takes the change of the nearest one that was repeated.", "As the Fermi level rises through the gap, the defect's charge goes from +3 to −1. (+3/−1) lies 0.46 eV above the valence-band top and 0.91 eV below the conduction-band bottom. It takes more than one electron at once (negative U), and there the charge +2 lies 0.38 eV higher, +1 lies 0.09 eV higher and 0 lies 0.30 eV higher.", "Counting from the valence-band top, the study from r²SCAN+rVV10's energies, in HSE06's gap of 1.4 eV, has (+3/−1) at 0.43 eV. That puts (+3/−1) 0.99 eV below HSE06's conduction-band bottom.", "At a charge of −1, it has 5 Se at 2.58 to 3.28 Å, where Sb had 5 Se at 2.65 to 3.23 Å. At a charge of +3, it has 4 Se at 2.34 to 2.40 Å, where Sb had 5 Se at 2.65 to 3.23 Å (of which 1 Se is now 3.78 Å away), and lies 0.9 Å off the site, and one Se atom has moved 1.7 Å towards the defect's site, and two Se have formed a bond of 2.35 Å.", "At a charge of +1 it can rearrange, but the best such structure that was found misses being stable by 0.09 eV where it comes nearest: it has 4 Se at 2.35 to 2.47 Å, where Sb had 5 Se at 2.65 to 3.23 Å (of which 1 Se is now 3.68 Å away), and lies 0.9 Å off the site, and 2 Se atoms have moved 0.6 to 0.8 Å towards the defect's site.", "The defect's own relaxation in DD-RSH-CAM gained 0.04 eV at +3, 0.03 eV at +2, 0.03 eV at +1, 0.04 eV at 0 and 0.01 eV at −1.", "The following capture's numbers are only for information, and aren't settled, since one of its two states isn't counted as stable. At a charge of 0 the defect can capture an electron from the conduction-band bottom, which frees 1.21 eV. The atoms then move, by 3.4 amu^½ Å in mass-weighted distance, and give 0.33 eV to phonons, so the emission peaks at 0.88 eV. Of that relaxation, 0.10 eV is the correction for the cell's size, mostly for the ions' polarisation beyond it. The motion and its forces are only those within the cell. By the forces that set off that motion, the phonons' mean energy is 21 meV, and so the Huang–Rhys factor is 16. That makes the band 0.20 eV wide at half its height in the cold, and 0.32 eV at 300 K. The two states' parabolas cross 0.58 eV up, which is the classical barrier to capture without light. Any error in DD-RSH-CAM's gap passes into these energies. This capture is at the level (0/−1), 0.16 eV above the valence-band top and 1.21 eV below the conduction-band bottom. That isn't among the levels above, since the state at a charge of 0 misses being stable by 0.30 eV where it comes nearest. In that state, with one unpaired electron and 49% of the atoms' spin on one Ge and two Se, it has 5 Se at 2.47 to 3.26 Å, where Sb had 5 Se at 2.65 to 3.23 Å, and lies 0.3 Å off the site."]}, "run_times": ["HSE06 single point, with a search for lower states, in our DFT code, 2 runs (60 atoms): 103 to 223 s each on 8 vCPUs (AMD EPYC).", "HSE06 relaxation, with a search for lower states, in our DFT code, 6 runs (60 atoms): 258 to 2,118 s each on 8 vCPUs (AMD EPYC, Intel Xeon).", "HSE06 band edges of the host in our DFT code (20 atoms): 21 s on 16 vCPUs (AMD EPYC).", "HSE06 relaxation of the host's own cell in our DFT code (20 atoms): 90 s on 8 vCPUs (AMD EPYC).", "HSE06 band edges of the host in our DFT code (20 atoms): 42 s on 8 vCPUs (Intel Xeon).", "DD-RSH-CAM single point, with a search for lower states, in our DFT code, 2 runs (60 atoms): 214 to 271 s each on 8 vCPUs (AMD EPYC, Intel Xeon).", "DD-RSH-CAM relaxation, with a search for lower states, in our DFT code, 6 runs (60 atoms): 269 to 1,623 s each on 8 vCPUs (AMD EPYC, Intel Xeon).", "DD-RSH-CAM band edges of the host in our DFT code (20 atoms): 33 s on 16 vCPUs (AMD EPYC).", "DD-RSH-CAM relaxation of the host's own cell in our DFT code (20 atoms): 147 s on 8 vCPUs (AMD EPYC).", "DD-RSH-CAM band edges of the host in our DFT code (20 atoms): 92 s on 8 vCPUs (AMD EPYC).", "HSE06 single point of a reference in our DFT code, 2 runs (2 atoms): 16 to 18 s each on 8 vCPUs (AMD EPYC).", "r²SCAN+rVV10 single point, with a search for lower states, in our DFT code, 3 runs (60 atoms): 104 to 131 s each on 8 vCPUs (Intel Xeon).", "r²SCAN+rVV10 single point of a reference in our DFT code, 2 runs (2 atoms): 3 to 10 s each on 8 vCPUs (AMD EPYC)."]}